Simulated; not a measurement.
{"formula": "TiO2", "space_group": "I4_1/amd", "property": "relaxed structure and ground state", "method": {"name": "PBE+D3", "program": "dft", "in_general": "The crystal is relaxed with density functional theory in a plane-wave PAW code, using PBE+D3, with spin. That is PBE, a GGA functional, with the D3(BJ) correction for dispersion forces. DFT starts from a learned potential's guess (PET-MAD or PET-OMat) where that lies near the starting structure, and from the starting structure too where the guess goes far. A few collinear magnetic orders are tried wherever a moment survives, and the relaxation keeps the starting symmetry unless such an order lowers it. All this is at 0 K, for perfectly ordered crystals, without zero-point energy, spin–orbit coupling or a Hubbard U."}, "structure": {"origin_choice": 2, "cell": {"a": 3.788, "c": 9.569}, "sites": [["Ti", "4a", 0, 0.75, 0.125], ["O", "8e", 0, 0.25, 0.0831]], "relaxed_in": "PBE+D3", "starting_structure": "a measured one from the Crystallography Open Database", "before_relaxation": {"space_group": "I4_1/amd", "origin_choice": 2, "cell": {"a": 3.785, "c": 9.52}, "sites": [["Ti", "4a", 0, 0.75, 0.125], ["O", "8e", 0, 0.25, 0.0852]]}}, "values": {"volume_Å3_per_atom": 11.44, "density_g_per_cm3": 3.86, "formation_energy_eV_per_atom": -3.056, "band_gap_eV": 2.1, "least_direct_gap_eV": 2.45, "magnetic_order": "none"}, "measured": ["Measured at 298 K: a = 3.785 Å and c = 9.520 Å (Rezaee et al., CrystEngComm, 2011; COD 7206075). The relaxed volume is 0.7% larger. In the measured cell, the relaxed fractional coordinates put every atom within 0.02 Å of its measured place."], "notes_on_the_results": {"notes": ["Relaxed TiO₂: space group I4_1/amd, 6 atoms in the primitive cell, 11.44 Å³ per atom, 3.86 g/cm³", "Neighbours: Ti has 6 O (4 at 1.94 and 2 at 1.99 Å) [TiO₆ octahedron, angles 78 to 102°]. O has 3 Ti (2 at 1.94 and 1 at 1.99 Å). The shortest Ti–Ti distance is 3.05 Å.", "Formation energy: −3.056 eV per atom, from ω-Ti (space group P6/mmm; PBE+D3 puts this form 15 meV per atom lower than hcp Ti) and O₂ molecules.", "Magnetism: no moments survive from a start with parallel spins.", "Band gap (PBE+D3): 2.10 eV, indirect, from a point near k = (0.44, 0.44, 0) to Γ. The least direct gap is 2.45 eV, at a point near k = (0, 0, 0.56). Here k is in the reciprocal axes of the conventional cell."]}, "run_times": {"this_calculation": ["PBE+D3 single point, 2 runs (6 atoms): 3 s (147 k-points, spin-polarised) and 3 s (576 k-points) on 4 vCPUs (AMD EPYC).", "PBE+D3 relaxation (6 atoms, 147 k-points, 6 steps): 6 s on 4 vCPUs (AMD EPYC).", "PBE+D3 single point with band energies, 2 runs (6 atoms, 147 k-points): 3 s (bands at 100 k-points) and 3 s (bands at 16 k-points) on 4 vCPUs (AMD EPYC).", "s-dftd3, D3 dispersion energies at several volumes (6 atoms): 1 s on 4 vCPUs (AMD EPYC).", "Together these used 76 vCPU-seconds."]}}